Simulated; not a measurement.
{"formula": "FrAuPo", "space_group": "Pmma", "property": "Bader charges", "method": {"name": "r²SCAN+rVV10, with Bader's analysis of the density", "program": "our DFT code", "known_error": "In our tests on over 100 crystals, our DFT code's and VASP's mean charges of an element differed by 0.01 e in the median, and by about 0.3 e at most, in perchlorates, where our DFT code's match a calculation with all the electrons."}, "notes": ["A Bader charge is not an oxidation state: in a salt it's usually smaller, and in an alloy it also counts how the atoms share the space.", "Our own script averages the atoms' charges, and gives any maximum of the density on a bond between two like atoms of a non-metal or metalloid to those atoms.", "The values leave out spin–orbit coupling.", "The remaining notes are on the crystal's structure and ground state.", "Nearly all the compounds of Fr and Po from which the hull is built are copies of like elements' compounds, so a missing competing phase is likelier than usual.", "The ground state's two gaps alone don't show whether spin–orbit coupling has inverted the bands.", "Without spin–orbit coupling, the gap in r²SCAN+rVV10 of a compound of Pb, Bi or Po can be far wider than the real one, as it is in PbTe and Bi₂Te₃.", "With spin–orbit coupling a gap in r²SCAN+rVV10 is usually too narrow, unless the bands are inverted, so it needn't be nearer the real one than the gap without."], "structure": {"cell": {"a": 6.091, "b": 5.607, "c": 7.328}, "sites": [["Fr", "2e", 0.25, 0, 0.2695], ["Au", "2b", 0, 0.5, 0], ["Po", "2f", 0.25, 0.5, 0.6938]], "relaxed_in": "r²SCAN+rVV10", "starting_structure": "a guess, made by putting other elements into another crystal's structure, with its cell estimated from like compounds, by learned potentials and a fit to DFT's volumes"}, "values": {"mean_charges_e": {"Fr": 0.77, "Au": -0.4, "Po": -0.37}, "mean_basin_volumes_Å3": {"Fr": 44.3, "Au": 31.4, "Po": 49.4}}, "ground_state": {"method": "r²SCAN+rVV10", "program": "our DFT code", "energy_above_hull_meV_per_atom": 0, "magnetic_order": "none"}, "run_times": {"this_property": ["Our DFT code, r²SCAN+rVV10 single point with Bader charges (6 atoms, 160 k-points): 27 s on 4 vCPUs (Intel Xeon)."]}}